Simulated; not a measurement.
{"material": "amorphous Sb₂₈Se₅₂Te₂₀", "nominal_atomic_percent": {"Sb": 28.0, "Se": 52.0, "Te": 20.0}, "how_its_cells_were_made": "A learned potential (a NEP) cooled 6 melts of about 100 atoms (starting temperature 1200 K) at 0.7 K/ps, under 0.3 GPa, and another, PET-MAD, annealed them. VASP, in r²SCAN+rVV10 without spin, then relaxed each glass's atoms and volume at 0 K. The melts were cooled under a load, which was chosen to bring six trial glasses near their measured densities. So fast a quench leaves more disorder than a real glass has, and the composition may really crystallise or unmix.", "cells": 6, "density": {"method": "The volume that VASP's r²SCAN+rVV10 gave after the learned potential's quench.", "known_error": "It was about 4% under the measured density in 32 chalcogenide glasses and films.", "g_per_cm3": 5.34}, "thermal_conductivity": {"method": "Calculated by the harmonic theory of Allen and Feldman, in r²SCAN+rVV10 without spin, by our plane-wave PAW DFT code. That relaxed each cell's atoms again at its volume, to 0.003 eV/Å, and found its force constants by perturbation theory, at 300 eV and Γ. They were interpolated to 4×4×4 wavevectors, with the long-ranged forces of the Born charges. Those forces are left out in cells 1, 2, 4, 5 and 6, where the filled and empty levels at that k-point, which may be a defect's, lie within 0.5 eV, and the levels there are smeared by 0.05 eV. A mode's diffusivity sums its couplings to the others by the heat flux, and we gave that sum's delta function a Gaussian's standard deviation of 0.3 to 0.32 meV, which is four spacings of the lower half of the modes. The modes have Bose–Einstein statistics, and the structure is frozen at every temperature. Anharmonicity, the long free paths of sound waves, any electrons' heat and a film's interfaces are left out.", "known_error": "It usually reads low, and it failed its check on changes. For about 35 chalcogenide glasses and films at room temperature, it gave a median of about 0.75 of the measured value, and 0.6 to 1.15 for eight in ten. Most bulk selenides read about 0.7, as did Ge₂Sb₂Te₅, the best-measured film, while one laboratory's films and two Te-rich glasses mostly read high. It followed the changes among bulk Ge–Ga–Se glasses, but among like tellurides it did worse than assuming none. Other temperatures are unchecked, and many such glasses soften or crystallise below 600 K.", "numerical_tests": "In tests on about ten chalcogenide cells, another k-point moved the value at 300 K by up to 4%, and the recommended 500 eV by about 1% at most. Leaving out the Born charges' forces lowered it by 2 to 6%. VASP's force constants, with our own sum, gave 7% more in one cell. Twice the atoms moved GeSe₂'s by −1 ± 3%.", "cautions": ["Some of these results are doubtful; see the notes after them."], "at_300_k_w_per_m_k": 0.168, "its_standard_error_over_the_cells": 0.006, "by_cell_at_300_k_w_per_m_k": {"1": 0.158, "2": 0.162, "3": 0.166, "4": 0.196, "5": 0.173, "6": 0.155}, "thermal_diffusivity_at_300_k_mm2_per_s": 0.131, "by_temperature_w_per_m_k": {"100 K": 0.154, "150 K": 0.162, "200 K": 0.166, "250 K": 0.167, "300 K": 0.168, "400 K": 0.169, "500 K": 0.17, "600 K": 0.17}, "notes_on_the_results": {"cautions": ["In cell 4, some interpolated modes away from Γ are imaginary, and are left out.", "In cell 4, halving or doubling the Gaussian changes the value at 300 K by 21%.", "In cell 4, halving or doubling the Gaussian changes the value at 100 K by 24%."]}}, "minimum_thermal_conductivity": {"method": "Cahill and Pohl's formula, for comparison, with the speeds of sound from Voigt's averages of VASP's r²SCAN+rVV10 elastic constants. For those a learned potential proposed how the ions follow a strain.", "known_error": "It reads high. For about 35 chalcogenides, the value at 300 K was a median 1.3 times the measured one, and 1.1 to 2.1 for eight in ten. Such cells' Young's moduli average about 14% under the measured ones, so the speeds are probably a little low.", "longitudinal_and_transverse_speeds_km_per_s": [2.24, 1.2], "at_300_k_w_per_m_k": 0.26, "at_high_temperature_w_per_m_k": 0.26}, "thermodynamics": {"method": "Our harmonic sums over the same r²SCAN+rVV10 modes of our DFT code, at constant volume.", "known_error": "They weren't checked against measurements. They leave out anharmonicity, expansion, the glass transition and the configurational entropy.", "heat_capacity_j_per_g_k": {"100 K": 0.196, "150 K": 0.221, "200 K": 0.232, "250 K": 0.237, "300 K": 0.24, "400 K": 0.243, "500 K": 0.245, "600 K": 0.246}, "vibrational_entropy_at_300_k_j_per_k_and_mole_of_atoms": 46.5, "zero_point_energy_mev_per_atom": 20.5}, "vibrations": {"method": "Our sums over the same harmonic r²SCAN+rVV10 modes and Allen–Feldman diffusivities of our DFT code, with the cells pooled. A participation ratio is 1 where all atoms share a mode's energy equally.", "known_error": "They weren't checked against measurements. In four cells of various glasses, VASP's wavenumbers agreed within about 5 cm⁻¹ (root mean square). So small a cell describes the lowest band poorly, and overstates a localised mode's participation ratio.", "columns": ["per cent of the modes", "their mean diffusivity in mm²/s", "per cent of the conductivity at 300 K", "their mean participation ratio at Γ", "per cent of the infrared intensity at Γ, by the Born charges of cell 3"], "by_wavenumber_per_cm": {"0 to 20": [3.0, 0.545, 12.9, 0.4, 0.9], "20 to 40": [10.9, 0.281, 24.0, 0.49, 3.1], "40 to 60": [13.9, 0.198, 21.5, 0.47, 5.9], "60 to 80": [13.5, 0.144, 15.2, 0.45, 6.4], "80 to 100": [11.6, 0.103, 9.2, 0.38, 9.0], "100 to 120": [7.9, 0.073, 4.4, 0.27, 14.1], "120 to 140": [5.4, 0.048, 2.0, 0.15, 14.4], "140 to 160": [5.5, 0.048, 2.0, 0.15, 13.0], "160 to 180": [7.1, 0.053, 2.8, 0.2, 14.0], "180 to 200": [8.5, 0.058, 3.6, 0.23, 11.1], "200 to 220": [9.0, 0.033, 2.2, 0.19, 6.1], "220 to 240": [3.1, 0.012, 0.3, 0.08, 1.6], "240 to 260": [0.2, 0.0, 0.0, 0.02, 0.2], "260 to 280": [0.2, 0.0, 0.0, 0.02, 0.3], "280 to 300": [0.1, 0.0, 0.0, 0.02, 0.0]}}, "run_times": ["r²SCAN+rVV10 relaxation, perturbation theory and Allen–Feldman sums in our DFT code, 5 runs (100 atoms): 1,135 to 1,540 s each on 16 vCPUs (AMD EPYC).", "r²SCAN+rVV10 relaxation, perturbation theory with a field and Allen–Feldman sums in our DFT code (100 atoms): 1,021 s on 16 vCPUs (AMD EPYC)."]}